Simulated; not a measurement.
{"formula": "TlCaFe2Br8", "space_group": "P1", "property": "relaxed structure and formation energy", "method": {"name": "r²SCAN+U+rVV10 (U = 2.5 eV on Fe)", "program": "our DFT code", "known_error": "On oxides and halides with a U in our tests, it missed measured formation enthalpies by 0.03 eV per atom and volumes by 2% on average. Its competing phases and elements may have used any of our builds. Put on one zero, their energies agreed within 0.13 meV per atom in nine of ten, but about one magnetic run in fifty ended in another state."}, "notes": ["A learned potential took the relaxation's first steps, and DFT finished it. No distortion of lower symmetry was looked for, except any that an order of spins or orbitals brings, so the crystal may be unstable against one.", "The values with spin–orbit coupling rest on a further run, with no atom moved and the spins started along c. All the others leave it out. In our tests on six compounds, our DFT code and VASP differed by 0.01 eV per atom on average in the coupling's effect on the formation energy.", "The hull is built from a list of measured and predicted phases of these elements, in the same method. Most of those were relaxed by a learned potential and then loosely by DFT, which in a few left the potential's cell as it was.", "The energies of the metals with a U, and of O₂, F₂ and Cl₂, each have a shift that is fitted to measured formation enthalpies.", "A label such as Fe1 counts that element's sites, in the structure's order.", "The formation energy is relative to hcp Tl, fcc Ca, Fe's fitted energy and solid Br₂.", "Our list of phases has no other structure of this formula, so none was compared.", "Its gap is called direct or indirect in the zone of the magnetic cell, which is twice as large as the crystal's primitive cell and folds its bands.", "In our tests on five chlorides and bromides, the gap in r²SCAN with a U was up to 1.5 eV too narrow.", "r²SCAN+U+rVV10 can choose the wrong magnetic order, or give one to a crystal that really has none.", "With a U, an order of the d orbitals can distort a crystal far more than it really does."], "caution": "Some of these results are doubtful; see the notes after them.", "structure": {"cell": {"a": 6.71, "b": 6.773, "c": 9.734, "alpha": 90.14, "beta": 91.73, "gamma": 119.04}, "sites": [["Tl", "1a", 0, 0, 0], ["Ca", "1a", 0.0979, 0.0597, 0.4421], ["Fe", "1a", 0.4084, 0.713, 0.1897], ["Fe", "1a", 0.7792, 0.401, 0.7037], ["Br", "1a", 0.0601, 0.7038, 0.2718], ["Br", "1a", 0.1162, 0.409, 0.6289], ["Br", "1a", 0.415, 0.3688, 0.2612], ["Br", "1a", 0.4527, 0.7507, 0.9455], ["Br", "1a", 0.4541, 0.0639, 0.6249], ["Br", "1a", 0.7501, 0.0649, 0.2754], ["Br", "1a", 0.7675, 0.7297, 0.6307], ["Br", "1a", 0.7889, 0.4035, 0.9419]], "relaxed_in": "r²SCAN+U+rVV10 (U = 2.5 eV on Fe)", "before_relaxation": {"source": "a calculated one from the Alexandria database", "space_group": "P-3", "cell": {"a": 6.898, "c": 10.006}, "sites": [["Tl", "1a", 0, 0, 0], ["Ca", "1b", 0, 0, 0.5], ["Fe", "2d", "1/3", "2/3", 0.247], ["Br", "2d", "1/3", "2/3", 0.012], ["Br", "6g", 0.0009, 0.3313, 0.3184]]}}, "values": {"formation_energy_eV_per_atom": -1.105, "energy_above_hull_meV_per_atom": 69, "band_gap_eV": 1.0, "gap_is_direct": true, "least_direct_gap_eV": 1.0, "density_g_per_cm3": 4.28, "volume_Å3_per_atom": 32.21, "magnetic_order": "antiferromagnetic", "kind_of_order_is_decided_in_this_method": true, "net_moment_μB_per_formula_unit": 0.0, "formation_energy_with_spin_orbit_eV_per_atom": -1.087, "band_gap_with_spin_orbit_eV": 0.97, "dimensions_of_bonding": 3, "is_polar": true, "nearest_neighbours_Å": {"Fe–Br": 2.32, "Ca–Br": 2.82, "Tl–Br": 3.24}, "neighbours": {"Tl": "6 Br at 3.24 to 3.68 Å [1 more Br at 3.94 Å]", "Ca": "6 Br at 2.82 to 2.96 Å [CaBr₆ octahedron, angles 85 to 95°]", "Fe1": "4 Br (1 at 2.40, 2 at 2.46 and 1 at 2.49 Å) [FeBr₄ tetrahedron, angles 101 to 115°]", "Fe2": "4 Br (1 at 2.32, 2 at 2.37 and 1 at 2.38 Å) [FeBr₄ tetrahedron]", "Br1, Br3 and Br6": "1 Fe at 2.46 to 2.49 Å, 1 Ca at 2.82 to 2.83 Å and 1 Tl at 3.34 to 3.64 Å", "Br2, Br5 and Br7": "1 Fe at 2.37 to 2.38 Å and 1 Ca at 2.93 to 2.96 Å", "Br4": "1 Fe at 2.40 Å and 1 Tl at 3.24 Å (Fe–Br–Tl 89°)", "Br8": "1 Fe at 2.32 Å and 2 Tl at 3.61 and 3.68 Å"}, "shortest_distances_of_other_pairs_Å": {"Tl–Fe": 3.99}, "lowest_mixture_of_other_formulas": [{"formula": "FeBr2", "space_group": "P-3m1", "share_of_atoms": 0.5, "formation_energy_eV_per_atom": -0.838, "structure_is_from": "the Materials Project"}, {"formula": "TlCaBr3", "space_group": "Cmcm", "share_of_atoms": 0.208, "formation_energy_eV_per_atom": -1.785, "structure_is_from": "the Materials Project"}, {"formula": "TlBr3", "space_group": "C2/m", "share_of_atoms": 0.167, "formation_energy_eV_per_atom": -0.577, "structure_is_by_analogy": true}, {"formula": "CaBr2", "space_group": "R-3m", "share_of_atoms": 0.125, "formation_energy_eV_per_atom": -2.298, "structure_is_from": "Alexandria"}], "energy_above_that_mixture_meV_per_atom": 69}, "notes_on_the_results": {"notes": ["The crystal's relaxation moved far from the starting structure.", "The crystal's relaxation began in space group P-3 with 12 atoms in the primitive cell, and didn't keep that symmetry.", "Through its 6 Br, Tl shares a face with 1 Ca, an edge with 1 Fe, and corners with 2 Tl (Tl–Br–Tl 137°) and 4 Fe. Through its 6 Br, Ca shares a face with 1 Tl, and corners with 6 Fe. Through its 4 Br, Fe1 shares an edge with 1 Tl, and corners with 2 Tl and 3 Ca. Through its 4 Br, Fe2 shares corners with 2 Tl and 3 Ca.", "The CaBr₂ in the mixture lies 7 meV per atom below a measured form, which is in space group Pnnm (COD 4031227).", "Occupations of the d shells' natural orbitals, out of 1 for each spin, with U = 2.5 eV on Fe: Fe2, majority 1.00 × 5 and minority 0.28, 0.26, 0.25, 0.13, 0.12; Fe1, majority 1.00 × 5 and minority 0.99, 0.12, 0.10, 0.06, 0.05.", "The electrons with a U may settle in several states, and this is the lowest that a search found in this cell. The orbitals with a U have less symmetry than the starting structure, and the atoms were free to follow."]}, "run_times": {"relaxation_and_ground_state": ["The learned potential PET-OMat, first guess at the structure, which DFT may not use (12 atoms): 7 s on 4 vCPUs (Intel Xeon).", "Our DFT code, r²SCAN+U+rVV10 single point, 2 runs (12 atoms, 24 k-points, spin-polarised): 2.1 to 27 min each on 4 vCPUs (Intel Xeon).", "Our DFT code, r²SCAN+U+rVV10 single point, 2 runs (12 atoms, 75 k-points, spin-polarised, light settings): 69 s to 2.9 min each on 16 vCPUs (Intel Xeon).", "Our DFT code, r²SCAN+U+rVV10 search for the lowest filling of the orbitals, 6 runs (spin-polarised, light settings): from 95 s (12 atoms, 12 k-points) to 9.9 min (24 atoms, 4 k-points) on 4 vCPUs, summing to 32 min.", "Our DFT code, r²SCAN+U+rVV10 search for the lowest filling of the orbitals (24 atoms, 4 k-points, spin-polarised, light settings): 34 s on 16 vCPUs (Intel Xeon).", "Our DFT code, r²SCAN+U+rVV10 single point, 4 runs (12 atoms, spin-polarised): from 29 s (18 k-points, light settings) to 81 s (24 k-points) on 4 vCPUs (Intel Xeon), summing to 3.3 min.", "Our DFT code, r²SCAN+U+rVV10 single point, 56 runs: from 11 s (12 atoms, 32 k-points, spin-polarised) to 4.8 min (48 atoms, 25 k-points, spin-polarised, light settings) on 16 vCPUs, summing to 30 min.", "Our DFT code, r²SCAN+U+rVV10 relaxation, 12 runs (spin-polarised): from 16 s (12 atoms, 120 k-points, 2 steps) to 4.6 min (12 atoms, 75 k-points, 15 steps) on 16 vCPUs, summing to 18 min.", "Our DFT code, r²SCAN+U+rVV10 relaxation, 9 runs (spin-polarised): from 43 s (12 atoms, 120 k-points, 2 steps) to 9.1 min (24 atoms, 60 k-points, 2 steps) on 16 vCPUs (Intel Xeon), summing to 29 min.", "Our DFT code, r²SCAN+U+rVV10 single point, 3 runs: from 53 s (12 atoms, 60 k-points, light settings) to 3.1 min (24 atoms, 12 k-points, spin-polarised) on 4 vCPUs (Intel Xeon), summing to 5.7 min.", "Our DFT code, r²SCAN+U+rVV10 single point, 33 runs (spin-polarised): from 12 s (12 atoms, 32 k-points) to 73 s (12 atoms, 60 k-points, light settings) on 16 vCPUs (Intel Xeon), summing to 19 min.", "Our DFT code, r²SCAN+U+rVV10 single point with band energies, 3 runs (24 atoms, spin-polarised): from 66 s (8 k-points, bands at 13 k-points) to 4.7 min (48 k-points, bands at 82 k-points) on 16 vCPUs (Intel Xeon), summing to 8.3 min.", "Our DFT code, r²SCAN+U+rVV10+SOC single point with band energies (24 atoms, 8 k-points, bands at 13 k-points): 15 min on 16 vCPUs (Intel Xeon).", "Together these used 38 vCPU-hours."]}}